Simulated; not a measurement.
{"film": "amorphous Y₂O₃", "guest": "Co", "charge": "0", "method": "Plane-wave PAW DFT in our DFT code, at Γ, in fixed periodic cells with one added atom of the guest. Many starts were proposed by a learned potential, and r²SCAN found every structure here, with a cutoff of 330 eV, coarse grids and a held total spin. Energies are single points at those structures, with a free spin and the program's search for lower electronic states, in r²SCAN, r²SCAN+rVV10 and PBEsol at 570 eV, and in HSE06 and DD-PBE0 at 510 eV. (The cutoffs are smooth, and the program's warnings quote their upper ends, 10% higher.) Another method may prefer another site, spin or path than r²SCAN's. DD-PBE0 is PBE0 with 1/ε∞ of exact exchange, here 0.26. A full shell with a wide gap was tested for a magnetic state only in r²SCAN. There is no spin–orbit coupling, and no thermal or zero-point term. A cell's highest filled and lowest empty Kohn–Sham levels are given where they lie at the guest, shifted for its images, which can put them outside the gap.", "cells": "The film is modelled by 6 periodic cells, with no surface, which were chosen from 12 for a low energy and a wide gap. First the learned potential PET-MAD-S 1.6 quenched them from the melt at a median rate of about 600 K/ps, with springs to keep hot anions from pairing. r²SCAN, in an earlier build of our DFT code, then aged each by keeping whichever of over 100 local disturbances lowered it, and r²SCAN+rVV10 relaxed it to zero stress. This record uses 1 of them. Cell 1 is left out, as its film partly crystallised during the searches.", "check_against_measurements": "This film and charge haven't been checked. In the method's main check, which it missed, singly charged ions' barriers in SiO₂ and As₂Se₃ were about a quarter too low. Six looser comparisons were from 56% too low to 31% too high, and four disputed or doubtful measurements were missed by factors of 2 to 9.", "known_errors": "Cells' barriers scatter by a median 21% of their mean. A missed chain leaves a barrier too high, and a missed site too low. Searched twice as hard from another seed, 11 barriers under 2.8 eV moved by a mean of 7% (37% at worst). Higher ones are usually too high: 11 moved by a mean of 12% (39% at worst), mostly downwards. The RPA, at r²SCAN's structures, differed from 113 full shells' barriers by a mean of 4%, and VASP's r²SCAN from 14 barriers by 1%. In cells four times as large, 9 barriers at charge +1 moved by a mean of 1.4%, and 3 other saddles weren't found again. Real films have rarer and deeper traps, and other defects, than a few small cells do.", "film_alone": {"atoms_in_a_cell": {"O": 63, "Y": 42}, "density_g_per_cm3": 5.19, "r²SCAN_permittivity_at_Γ_as_a_median_of_three_cells": {"static": 17.87, "optical": 3.85}, "gap_at_Γ_eV": {"r²SCAN": 4.22, "r²SCAN+rVV10": 4.15, "PBEsol": 3.64, "HSE06": 5.21, "DD-PBE0": 6.03}}, "definitions": "A cell's barrier is the highest top on the lowest chain of hops found that takes the guest from its lowest site to a site at least 10 Å away, and counts from the lowest site. The search, in r²SCAN, pulled the guest from the low sites in many directions, ran elastic bands between some of them, converged the saddles that mattered, and relaxed to both sides of each. The other methods were run only at the first site and r²SCAN's one or two highest tops, so they can miss their own highest. It's that atom's own barrier, with no field and no other defect. The charge is the whole cell's, and the barrier has no correction for its images. The film's strain energy is that of its atoms as they stand, with the guest taken away, over the untouched film. Its lasting change compares the last site with the first, each emptied and relaxed. Two of the film's atoms count as bonded up to 0.33 Å over their covalent radii's sum, unless both are Si, Ge, B or P and they share two or more N, O or C neighbours. A bond is listed as broken or made only if their distance also changes by over 0.5 Å, and a metal's contacts with metals, Si or Ge aren't listed.", "this_charge's_mean_energy_over_the_stablest_at_mid-gap_eV": {"HSE06": 2.0}, "mean_barrier_eV": {"r²SCAN": 1.99, "r²SCAN+rVV10": 2.0, "PBEsol": 1.79, "HSE06": 2.03, "DD-PBE0": 2.04}, "methods_spread_percent_of_r²SCAN's": 13, "rates": {"about": "log₁₀ of the rate a second of such a move, from each method's mean barrier, with an assumed prefactor of 10¹³ a second, no field, and the film and the charge unchanged. An error of 0.2 eV is 1.5 powers of ten at 400 °C.", "100 °C": {"r²SCAN": -13.9, "r²SCAN+rVV10": -14.0, "PBEsol": -11.2, "HSE06": -14.4, "DD-PBE0": -14.6, "r²SCAN's_slowest_and_fastest_cells": [-13.8, -13.8]}, "400 °C": {"r²SCAN": -1.9, "r²SCAN+rVV10": -2.0, "PBEsol": -0.4, "HSE06": -2.2, "DD-PBE0": -2.3, "r²SCAN's_slowest_and_fastest_cells": [-1.9, -1.9]}}, "by_cell": {"cell 2": {"search": "134 pulls and 7 bands met 84 sites and 16 converged saddles, in 6,168 force calls, of which the last 3,895 gained little or nothing.", "barrier_eV": {"r²SCAN": 1.99, "r²SCAN+rVV10": 2.0, "PBEsol": 1.79, "HSE06": 2.03, "DD-PBE0": 2.04}, "r²SCAN": {"lowest_site": {"film's_bonds_changed": {"broken": {"Y–O": 6}, "made": {"Y–O": 7}}, "neighbours_Å": "O 1.82, O 1.83, Y 2.63, Y 2.92", "guest's_Bader_charge_e": 0.1, "cell's_moment_μB": 1.0, "guest's_Hirshfeld_moment_μB": 1.09, "highest_filled_level": {"over_the_film's_valence_edge_eV": 2.83, "share_on_the_guest": 0.77}, "film's_strain_energy_eV": 0.48, "atoms_within_3.6_Å_of_the_guest_xyz": "O -1.04 -1.10 1.02; O 1.06 1.33 -0.67; Y -2.16 1.04 1.09; O 2.11 -0.97 1.64; Y 0.78 -1.92 -2.06; Y 2.95 0.31 -0.06; O -1.60 2.70 -0.32; Y -2.42 -1.94 -0.58; O 0.17 -0.19 -3.24; Y 0.31 -1.64 2.79; Y 0.78 3.17 0.54; O 2.74 -1.74 -0.92; O 1.97 1.95 2.11; Y 1.34 1.69 -2.83; O -0.62 -3.37 -0.97"}, "highest_top": {"distance_from_the_lowest_site_Å": 3.1, "film's_bonds_changed_since_then": "none", "neighbours_Å": "O 1.81, O 1.91, Y 2.61, Y 2.71, Y 2.74", "guest's_Bader_charge_e": 0.13, "cell's_moment_μB": 1.0, "guest's_Hirshfeld_moment_μB": 1.05, "highest_filled_level": {"over_the_film's_valence_edge_eV": 2.71, "share_on_the_guest": 0.82}, "film's_strain_energy_eV": 0.84, "atoms_within_3.6_Å_of_the_guest_xyz": "O 0.82 1.07 1.21; O -1.24 0.35 -1.40; Y 0.59 2.38 -0.88; O -0.69 -2.30 -1.09; Y -0.05 -0.63 2.63; Y 0.40 -0.96 -2.53; Y -2.52 -1.11 -0.21; O -1.71 -1.89 1.70; O 1.72 1.00 -2.34; O 2.46 -1.70 -1.80; O 3.43 -0.15 0.74; O 1.17 -2.43 2.30; Y -0.18 -3.44 0.88; O -3.42 0.53 0.90"}, "hops": [{"top_eV": 1.99, "neighbours_at_the_top_Å": "O 1.81, O 1.91, Y 2.61, Y 2.71, Y 2.74", "next_site_eV": 1.31, "neighbours_there_Å": "O 1.92, O 2.00, O 2.24, Y 2.66, Y 2.72", "guest_moves_Å": 4.5, "film's_largest_move_Å": 0.4, "lesser_sites_passed": 2}, {"top_eV": 1.47, "top_is": "the highest point of a pull or a band, as no saddle converged", "neighbours_at_the_top_Å": "O 1.90, O 1.98, O 2.17, Y 2.55", "next_site_eV": 0.9, "neighbours_there_Å": "O 1.97, O 2.06, O 2.09, Y 3.37", "guest_moves_Å": 1.7, "film's_largest_move_Å": 0.5}, {"top_eV": 1.23, "neighbours_at_the_top_Å": "O 1.91, O 2.14, O 2.30, Y 2.70, Y 2.71", "next_site_eV": 0.36, "neighbours_there_Å": "O 1.93, O 1.97, O 2.33", "guest_moves_Å": 2.1, "film's_largest_move_Å": 0.7, "lesser_sites_passed": 1}, {"top_eV": 0.88, "neighbours_at_the_top_Å": "O 1.81, O 2.02, Y 2.74", "next_site_eV": 0.72, "neighbours_there_Å": "O 1.78, O 1.86, Y 2.57", "guest_moves_Å": 1.4, "film's_largest_move_Å": 1.0}, {"top_eV": 1.09, "neighbours_at_the_top_Å": "O 1.77, O 2.07, O 2.09, Y 2.63, Y 2.72, Y 3.00", "next_site_eV": 0.88, "neighbours_there_Å": "O 1.79, O 1.97, O 2.24, Y 2.74, Y 2.76, Y 2.81", "guest_moves_Å": 0.9, "film's_largest_move_Å": 1.1}, {"top_eV": 1.84, "neighbours_at_the_top_Å": "O 1.84, O 1.87, O 2.36, Y 2.46, Y 2.48, Y 3.66", "next_site_eV": 1.76, "neighbours_there_Å": "O 1.78, O 1.82, Y 2.42, Y 2.54, Y 3.26", "guest_moves_Å": 2.2, "film's_largest_move_Å": 0.5, "lesser_sites_passed": 1}], "film's_bonds_changed_at_the_end": {"broken": {"Y–O": 2}}, "lasting_change_in_the_film_eV": 0.0}}}, "run_times": ["further relaxations at one charge, in r²SCAN at the searches' cutoff, in our DFT code (106 atoms): 187 s on one H100.", "a stretch of the search for hops, in r²SCAN at the searches' cutoff, in our DFT code (106 atoms): 2,015 s on one H100.", "single points in r²SCAN, with the search for lower states, in our DFT code, 4 runs (105 to 106 atoms): 202 to 867 s each on 8 vCPUs (AMD EPYC 9755).", "single points in r²SCAN, then r²SCAN+rVV10, then PBEsol, with the search for lower states, in our DFT code, 3 runs (106 atoms): 264 to 297 s each on 8 vCPUs (AMD EPYC 9755).", "single points in HSE06, then DD-PBE0, with the search for lower states, in our DFT code, 3 runs (106 atoms): 32 to 39 s each on one H100.", "relaxations of the film with the guest taken out, in r²SCAN at the searches' cutoff, in our DFT code (105 atoms): 190 s on 4 vCPUs (AMD EPYC 9755)."]}